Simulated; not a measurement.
{"formula": "Pb5Zr3Ti2O15", "space_group": "Cmm2", "property": "relaxed structure and formation energy", "method": {"name": "r²SCAN", "program": "dft", "known_error": "On oxides and halides in our tests, it missed measured formation enthalpies by 0.07 eV per atom and volumes by 1% on average. Its competing phases and elements may have used one too. Put on one zero, their energies agreed within 0.13 meV per atom in nine of ten, but about one magnetic run in fifty ended in another state."}, "notes": ["The values with spin–orbit coupling rest on a further run, with no atom moved. All the others leave it out. In our tests on four compounds of Pb, formation energies lay 0.12 eV per atom below measured enthalpies on average without the coupling, and 0.03 below with it.", "The hull is built from a list of measured and predicted phases of these elements, in the same method. Most of those were relaxed by a learned potential and then loosely by DFT, which in a few left the potential's cell as it was.", "In our tests the cohesive energies of 22 transition metals missed by 0.4 eV per atom on average, and a compound carries its elements' errors in proportion.", "Without spin–orbit coupling, which lowers free atoms of Tl, Pb, Bi and Po, the cohesive energy is too high.", "A label such as Pb1 counts that element's sites, in the structure's order.", "The formation energy is relative to fcc Pb, ω-Zr (lower in r²SCAN than its usual form), ω-Ti (lower in r²SCAN than its usual form) and O₂ molecules.", "The gap in r²SCAN is typically 20 to 30% too narrow, by our tests."], "caution": "Some of these results are doubtful; see the notes after them.", "structure": {"cell": {"a": 5.692, "b": 28.484, "c": 4.302}, "sites": [["Pb", "2a", 0, 0, 0], ["Pb", "4e", 0, 0.2032, 0.0131], ["Pb", "4e", 0, 0.3966, 0.0047], ["Zr", "2b", 0, 0.5, 0.5668], ["Zr", "4e", 0, 0.1037, 0.5698], ["Ti", "4e", 0, 0.2977, 0.5634], ["O", "2b", 0, 0.5, 0.1096], ["O", "4c", 0.25, 0.25, 0.6586], ["O", "4e", 0, 0.1043, 0.1116], ["O", "4e", 0, 0.2967, 0.1571], ["O", "8f", 0.2369, 0.3457, 0.6532], ["O", "8f", 0.2477, 0.0516, 0.6505]], "relaxed_in": "r²SCAN", "before_relaxation": {"source": "a calculated one from the Alexandria database", "space_group": "Cmm2", "cell": {"a": 5.728, "b": 28.68, "c": 4.431}, "sites": [["Pb", "2a", 0, 0, 0], ["Pb", "4e", 0, 0.2029, 0.0131], ["Pb", "4e", 0, 0.3968, 0.0046], ["Zr", "2b", 0, 0.5, 0.5673], ["Zr", "4e", 0, 0.104, 0.5701], ["Ti", "4e", 0, 0.2974, 0.5673], ["O", "2b", 0, 0.5, 0.1203], ["O", "4c", 0.25, 0.25, 0.6658], ["O", "4e", 0, 0.1045, 0.1223], ["O", "4e", 0, 0.2965, 0.1711], ["O", "8f", 0.2371, 0.3456, 0.6613], ["O", "8f", 0.2478, 0.0516, 0.659]]}}, "values": {"formation_energy_eV_per_atom": -2.633, "energy_above_hull_meV_per_atom": 31, "cohesive_energy_eV_per_atom": 5.96, "band_gap_eV": 2.6, "gap_is_direct": false, "least_direct_gap_eV": 3.1, "density_g_per_cm3": 7.83, "volume_Å3_per_atom": 13.95, "magnetic_order": "none", "formation_energy_with_spin_orbit_eV_per_atom": -2.569, "band_gap_with_spin_orbit_eV": 2.53, "least_direct_gap_with_spin_orbit_eV": 3.02, "dimensions_of_bonding": 3, "is_polar": true, "nearest_neighbours_Å": {"Ti–O": 1.75, "Zr–O": 1.97, "Pb–O": 2.47}, "neighbours": {"Pb1 and Pb3": "8 O (4 at 2.49 to 2.56 and 4 at 2.88 to 3.01 Å) [4 more O at 3.42 to 3.46 Å]", "Pb2": "8 O at 2.47 to 2.91 Å [4 more O at 3.39 to 3.43 Å]", "Zr1 and Zr2": "6 O at 1.97 to 2.34 Å [ZrO₆ octahedron, uneven bonds, angles 80 to 100°]", "Ti": "5 O (1 at 1.75, 2 at 1.96 and 2 at 2.01 Å) [TiO₅ square pyramid; 1 more O at 2.55 Å]", "O1 and O3": "2 Zr (1 at 1.97 and 1 at 2.33 to 2.34 Å) (179 to 180° apart) and 4 Pb at 2.85 to 3.01 Å", "O2": "2 Ti at 2.01 Å (156° apart) and 2 Pb at 2.47 Å", "O4": "1 Ti at 1.75 Å and 4 Pb (1 at 2.73, 2 at 2.91 and 1 at 2.92 Å)", "O5": "1 Ti at 1.96 Å, 1 Zr at 2.11 Å (Ti–O–Zr 159°) and 2 Pb at 2.49 and 2.57 Å", "O6": "2 Zr at 2.08 and 2.09 Å (160° apart) and 2 Pb at 2.53 and 2.56 Å"}, "shortest_distances_of_other_pairs_Å": {"Pb–Ti": 3.31, "Pb–Zr": 3.4, "Pb–Pb": 3.9, "Ti–Ti": 3.93, "Zr–Ti": 4.0}, "lowest_mixture_of_other_formulas": [{"formula": "PbTiO3", "space_group": "P4mm", "share_of_atoms": 0.4, "formation_energy_eV_per_atom": -2.544, "structure_is_from": "the Materials Project"}, {"formula": "ZrO2", "space_group": "P2_1/c", "share_of_atoms": 0.36, "formation_energy_eV_per_atom": -3.742, "structure_is_from": "the Materials Project"}, {"formula": "PbO", "space_group": "P4/nmm", "share_of_atoms": 0.24, "formation_energy_eV_per_atom": -1.248, "structure_is_from": "the Materials Project"}], "energy_above_that_mixture_meV_per_atom": 31}, "notes_on_the_results": {"notes": ["A learned potential took the relaxation's first steps, and DFT finished it. Its relaxation looked for no distortion of lower symmetry, except any that an order of spins or orbitals brings. A separate calculation of its harmonic phonons, in the same method, gave an imaginary mode. That may mean that the crystal would distort at 0 K. These values are for the structure as given.", "Through its 8 O, Pb1 shares faces with 4 Pb and 4 Zr, and corners with 4 Pb and 4 Zr. Through its 8 O, Pb2 shares faces with 4 Pb and 1 Zr, edges with 3 Ti, and corners with 4 Pb, 1 Zr and 3 Ti. Through its 8 O, Pb3 shares faces with 4 Pb and 3 Zr, an edge with 1 Ti, and corners with 4 Pb, 3 Zr and 1 Ti. Through its 6 O, Zr1 shares faces with 4 Pb, and corners with 4 Pb and 6 Zr (Zr–O–Zr 160 to 180°). Through its 6 O, Zr2 shares faces with 4 Pb, and corners with 4 Pb, 4 Zr (Zr–O–Zr 160 to 179°) and 2 Ti. Through its 5 O, Ti shares edges with 4 Pb, and corners with 4 Pb, 2 Zr and 2 Ti (Ti–O–Ti 156°).", "Another structure of this formula, one from the Materials Project in space group Cm, is level with the crystal, and has nearly the same volume.", "No moments survive from a start with parallel spins.", "The band gap is indirect, from the zone-boundary point k = (0.5, 0.5, 0) to the zone-boundary point k = (0, 0, 0.5). The least direct gap lies at the zone-boundary point k = (0, 1, 0.5). Here k is in the reciprocal axes of the conventional cell."]}, "run_times": {"relaxation_and_ground_state": ["The learned potential PET-MAD, first guess at the structure, which DFT may not use (25 atoms): 13 s on 4 vCPUs (Intel Xeon).", "r²SCAN single point, 2 runs (25 atoms): 15 s (25 k-points) and 44 s (30 k-points, spin-polarised) on 4 vCPUs (AMD EPYC).", "r²SCAN single point (25 atoms, 112 k-points): 15 s on 16 vCPUs (AMD EPYC).", "r²SCAN relaxation (25 atoms, 30 k-points, 8 steps): 20 s on 16 vCPUs (AMD EPYC).", "r²SCAN single point with band energies, 2 runs (25 atoms, 30 k-points): 21 s (bands at 39 k-points) and 27 s (bands at 50 k-points) on 16 vCPUs (Intel Xeon).", "r²SCAN+SOC single point with band energies (25 atoms, 25 k-points, bands at 11 k-points): 31 s on 16 vCPUs (AMD EPYC).", "Together these used 35 vCPU-minutes."]}}